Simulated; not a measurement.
{"formula": "Mg2MnHfO6", "space_group": "R3", "property": "magnetic ground state among collinear orders", "method": {"name": "r²SCAN+U (U = 1.7 eV on Mn)", "program": "dft", "known_error": "On oxides and halides with a U in our tests, it told rightly whether a magnet has a net moment or is an antiferromagnet in 158 of 184, missed measured ordered moments by 0.3 μB on average, and gave an order to 10 of 11 that really have none. Its competing phases and elements may have used any of our builds. Put on one zero, their energies agreed within 0.13 meV per atom in nine of ten, but about one magnetic run in fifty ended in another state."}, "notes": ["The moments are spins alone, and a site's is that within a sphere whose radius is about 0.4 of its atom's shortest bond.", "The values with spin–orbit coupling rest on a further run, with no atom moved and the spins started along c. All the others leave it out.", "In our tests on oxides, the gap in r²SCAN with a U missed measured ones by 0.5 eV on average, and was about as often too wide as too narrow."], "caution": "Some of these results are doubtful; see the notes after them.", "values": {"magnetic_order": "ferromagnetic", "kind_of_order_is_decided_in_this_method": true, "net_moment_μB_per_formula_unit": 3.0, "magnetisation_T": 0.34, "site_moments_μB": {"Mn": 2.65}, "with_spin_orbit": {"sizes_of_spin_moments_μB": {"Mn": 2.64}, "net_spin_moment_μB_per_formula_unit": 3.0}, "without_it_on_the_same_k_points": {"sizes_of_spin_moments_μB": {"Mn": 2.65}, "net_spin_moment_μB_per_formula_unit": 3.0}, "list_of_orders": [{"order": "parallel spins", "energy_meV_per_magnetic_atom": 0}, {"order": "spins opposed in 2/3 of the Mn–Mn pairs at 5.12 Å, 2/3 at 5.46 Å and none at 7.48 Å", "energy_meV_per_magnetic_atom": 0.6}, {"order": "spins opposed in none of the Mn–Mn pairs at 5.12 Å, all at 5.46 Å and all at 7.48 Å", "energy_meV_per_magnetic_atom": 0.7}, {"order": "spins opposed in 2/3 of the Mn–Mn pairs at 5.12 Å, 2/3 at 5.46 Å and 1/3 at 7.48 Å", "energy_meV_per_magnetic_atom": 1.1}]}, "structure": {"cell": {"a": 5.121, "c": 13.762}, "sites": [["Mg", "3a", 0, 0, 0], ["Mg", "3a", 0, 0, 0.4936], ["Mn", "3a", 0, 0, 0.7015], ["Hf", "3a", 0, 0, 0.2088], ["O", "9b", 0.0386, 0.337, 0.7715], ["O", "9b", 0.0479, 0.6784, 0.2772]], "relaxed_in": "r²SCAN+U (U = 1.7 eV on Mn)", "starting_structure": "a calculated one from the Alexandria database"}, "ground_state": {"method": "r²SCAN+U", "program": "dft", "energy_above_hull_meV_per_atom": 83}, "notes_on_the_results": {"notes": ["By their coarse meshes of k-points, the list's energies can be several meV off.", "This is the lowest state found from six collinear starts. The list's distances and energies, per Mn, are from rougher runs with fewer k-points, on the structure relaxed from parallel spins. With the full k-points, and relaxed only where that promised a gain, the best other state lies 0.6 meV per Mn higher. The list leaves out further states, from +2.2 up."]}}